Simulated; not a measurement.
{"formula": "Y4Sb2TeSe", "space_group": "P2/m", "property": "plasma frequency and Fermi velocity", "method": {"name": "r²SCAN+rVV10", "program": "The DFT code and BoltzTraP2 26.3.1", "known_error": "In our tests on 28 metals, its plasma frequencies missed the measured ones by 13% in the median and were mostly too high, most of all in the magnets Fe and FeSn, at 1.7 and 2.6 times the measured."}, "notes": ["BoltzTraP2 interpolated the bands from 5244 irreducible k-points. The sums over the Fermi surface are at 300 K, without spin–orbit coupling. The plasma frequency is Drude's, unscreened. All electrons are taken to have one mean free path λ, which isn't calculated. Correlations that make electrons heavier are left out."], "structure": {"cell": {"a": 7.408, "b": 4.299, "c": 7.448, "beta": 109.47}, "sites": [["Y", "2m", 0.2464, 0, 0.7404], ["Y", "2n", 0.2523, 0.5, 0.2585], ["Sb", "1a", 0, 0, 0], ["Sb", "1f", 0, 0.5, 0.5], ["Te", "1e", 0.5, 0.5, 0], ["Se", "1g", 0.5, 0, 0.5]], "relaxed_in": "r²SCAN+rVV10", "starting_structure": "a calculated one from the Alexandria database"}, "values": {"plasma_frequency_eV": 4.24, "rms_fermi_velocity_1e5_m_per_s": 7.32, "resistivity_times_mean_free_path_1e-16_ohm_m2": 20.8, "lowest_plasma_frequency_eV": 4.08, "highest_plasma_frequency_eV": 4.39, "resistivity_times_mean_free_path_along_best_axis_1e-16_ohm_m2": 19.6, "resistivity_times_mean_free_path_along_worst_axis_1e-16_ohm_m2": 22.2}, "ground_state": {"method": "r²SCAN+rVV10", "program": "dft", "energy_above_hull_meV_per_atom": 26, "magnetic_order": "none"}, "notes_on_the_results": {"notes": ["The plasma frequency is 4.39 eV along a, 4.24 normal to the ab plane and 4.08 along b, with a root mean square of 4.24. On their own k-mesh, these sums have 0.36 states per eV and atom at the Fermi level.", "The resistivity times λ is 19.6 × 10⁻¹⁶ Ω m² at 4° from a, 20.6 at 4° from the normal to the ab plane and 22.2 along b, with a harmonic mean of 20.8."]}, "run_times": {"this_property": ["r²SCAN+rVV10 single point with band energies, 11 runs (8 atoms, 224 k-points): from 11 s (bands at 100 k-points) to 40 s (bands at 1,748 k-points) on 16 vCPUs (AMD EPYC), summing to 4.5 min.", "BoltzTraP2, band interpolation and Boltzmann transport, 4 runs (8 atoms, 4 bands): from 4 s (100 irreducible k-points) to 13 s (1,808 irreducible k-points) on 4 vCPUs (AMD EPYC), summing to 25 s.", "BoltzTraP2, band interpolation and Boltzmann transport (8 atoms, 4 bands, 5,244 irreducible k-points): 55 s on 32 vCPUs (AMD EPYC).", "Together these used 1.7 vCPU-hours."]}}